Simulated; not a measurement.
{"formula": "Zn2Fe3CrO8", "space_group": "R-3m", "property": "lattice thermal conductivity", "of": {"temperature_K": 300}, "method": {"name": "the phonons' Boltzmann equation with three-phonon, four-phonon and isotope scattering but none by spins, and wave-like tunnelling between branches, on forces from r²SCAN+U", "program": "The DFT code, phono3py 4.13 and FourPhonon 1.3, with our own scripts for the force constants", "known_error": "In our test of r²SCAN near 300 K on 44 crystals that are bonded in three dimensions, it lay typically 13% above single crystals' measured values and 50% above polycrystals', and one in ten was off by a factor of 2. None of those was a metal or a magnet, or held hydrogen."}, "notes": ["The conductivity is a mean over directions, for the perfect lattice as it is at 0 K, whether or not that survives to this temperature.", "The force constants were fitted to the forces in 86 randomly displaced supercells, with Born charges found by perturbation theory with PBEsol+U, on the crystal as relaxed in that, with a U of 2.8 eV on Cr and 3.5 eV on Fe.", "The forces are those of the ferrimagnetic state that was calculated, at 0 K. Heat that the spins carry is left out, and so is their scattering of phonons. That scattering would lower the lattice's part, above all where the spins are disordered. In our test at 300 K, MnF₂, MnO and MnTe, and NiO and Fe₂O₃ with a U, came out at 0.7 to 1.4 times their measured conductivities, but Cr₂O₃ at 3.4 times.", "The strongest bonds set the cubic forces' share, which says little of a loosely held atom.", "The carriers' medians are weighted by the heat that each mode carries, and that of the free path needn't be the product of the other two. These medians follow whichever modes still carry the heat, so more scattering can raise them.", "Branches are counted from the lowest at each wavevector.", "The phonons' mesh has 729 wavevectors, and a listed mode's share of the heat is that of all its equivalent wavevectors together. The modes nearest Γ also stand for the longer waves that the mesh misses, so their shares, and those of the lowest frequencies, depend on the mesh.", "Tunnelling between branches is in the conductivity, and is left out of the shares of the heat and of the medians.", "The crystal is taken as perfectly ordered, and any mixing of its elements on one kind of site, as in a solid solution, would usually lower the conductivity, and greatly if their masses differ widely.", "An element's sites are numbered in the order in which the structure lists them.", "The heat capacity and the diffusivity too are the vibrations' alone.", "Wavevectors q are in the reciprocal axes of the conventional cell.", "The remaining notes are on the crystal's structure and ground state.", "In our tests on oxides, the gap in r²SCAN with a U missed measured ones by 0.5 eV on average, and was about as often too wide as too narrow.", "r²SCAN+U can choose the wrong magnetic order, or give one to a crystal that really has none."], "structure": {"cell": {"a": 5.958, "c": 14.552}, "sites": [["Zn", "6c", 0, 0, 0.3745], ["Fe", "9d", 0.5, 0, 0.5], ["Cr", "3a", 0, 0, 0], ["O", "6c", 0, 0, 0.2399], ["O", "18h", 0.1522, 0.8478, 0.0851]], "relaxed_in": "r²SCAN+U (U = 2.5 eV on Fe and 1 eV on Cr)", "starting_structure": "a calculated one from the Materials Project"}, "values": {"conductivity_W_per_m_K": 22, "conductivity_by_axis_W_per_m_K": {"a": 22, "b": 22, "c": 23}, "isotopically_pure_conductivity_W_per_m_K": 22, "conductivity_in_100_nm_grains_W_per_m_K": 9.0, "frequency_below_which_heat_is_carried_in_100_nm_grains_cm-1": {"50%": 97, "90%": 237}, "percent_of_heat_by_the_lowest_three_branches_in_100_nm_grains": 72, "lattice_thermal_diffusivity_mm2_per_s": 7.4, "isochoric_heat_capacity_MJ_per_m3_K": 2.98, "heat_carriers": {"median_free_path_nm": 190, "median_speed_km_per_s": 3.6, "median_lifetime_ps": 40, "percent_of_heat_capacity_that_carries_half_the_heat": 0.46}, "frequency_below_which_heat_is_carried_cm-1": {"50%": 64, "90%": 149}, "percent_of_heat_by_frequency_cm-1": {"0 to 25": 4, "25 to 50": 22, "50 to 75": 34, "75 to 100": 18, "100 to 125": 11, "125 to 150": 2, "150 to 175": 1, "175 to 200": 2, "200 to 225": 2, "over 225": 5}, "percent_of_heat_by_branch": {"1": 26, "2": 37, "3": 25, "4": 1, "5": 1, "6": 0, "7 to 42": 10}, "modes_that_carry_the_most_heat": [{"branch": 3, "at": "q = (1/9, 0, 0)", "equivalent_wavevectors": 6, "frequency_cm-1": 54, "speed_km_per_s": 7.4, "lifetime_ps": 87, "percent_of_heat": 8.5}, {"branch": 2, "at": "q = (1/9, 0, 0)", "equivalent_wavevectors": 6, "frequency_cm-1": 28, "speed_km_per_s": 3.9, "lifetime_ps": 200, "percent_of_heat": 5.5}, {"branch": 1, "at": "q = (1/9, 0, 0)", "equivalent_wavevectors": 6, "frequency_cm-1": 25, "speed_km_per_s": 3.5, "lifetime_ps": 170, "percent_of_heat": 3.9}, {"branch": 2, "at": "q = (1/9, 0, 1/3)", "equivalent_wavevectors": 6, "frequency_cm-1": 43, "speed_km_per_s": 4.1, "lifetime_ps": 130, "percent_of_heat": 3.6}, {"branch": 2, "at": "q = (0, 1/9, 1/3)", "equivalent_wavevectors": 6, "frequency_cm-1": 42, "speed_km_per_s": 3.9, "lifetime_ps": 140, "percent_of_heat": 3.4}, {"branch": 3, "at": "q = (1/9, 0, 1/3)", "equivalent_wavevectors": 6, "frequency_cm-1": 77, "speed_km_per_s": 7.0, "lifetime_ps": 40, "percent_of_heat": 3.2}, {"branch": 3, "at": "q = (0, 0, 1/3)", "equivalent_wavevectors": 2, "frequency_cm-1": 58, "speed_km_per_s": 7.4, "lifetime_ps": 81, "percent_of_heat": 3.2}, {"branch": 1, "at": "q = (0, 1/9, 1/3)", "equivalent_wavevectors": 6, "frequency_cm-1": 42, "speed_km_per_s": 4.0, "lifetime_ps": 110, "percent_of_heat": 3.0}], "heat_capacity_weighted_anharmonic_linewidth_percent_of_frequency": 1.4, "cubic_forces_at_classical_thermal_displacements_percent_of_harmonic": 16, "four_phonon_percent_of_heat_carrying_phonons_scattering": 5, "tunnelling_percent_of_conductivity": 2}, "ground_state": {"method": "r²SCAN+U", "program": "dft", "energy_above_hull_meV_per_atom": 0, "magnetic_order": "ferrimagnetic"}, "notes_on_the_results": {"notes": ["The conductivity would be 5% higher without four-phonon scattering, and unchanged in the relaxation-time approximation.", "Our own correction for the longest sound waves, which phono3py's mesh samples poorly, gives 17% of the conductivity.", "The grains' walls are taken to scatter every phonon. The conductivity in grains includes 0.40 W/(m K) of tunnelling, which was calculated again with the walls' scattering added to the modes' widths.", "By the fitted force constants, the lowest optical mode at Γ is 125 cm⁻¹, moving the atoms mostly perpendicular to c, with 93% of its kinetic energy on Fe; and the lowest mode of the waves that double the cell, at q = (1/2, 0, 1/2), is 94 cm⁻¹, with 42% of its kinetic energy on Fe, 25% on Zn, 22% on O (16% on O2) and 11% on Cr. A mode can be low because its atoms are heavy, so these shares needn't show which atom is held most loosely.", "A separate calculation of its harmonic spectrum, by frozen waves, found no imaginary mode at its own wavevectors."]}, "run_times": {"this_property": ["Drawing of randomly displaced supercells: 2 s on 4 vCPUs (AMD EPYC).", "r²SCAN+U single point, 90 runs (spin-polarised): from 12 s (42 atoms, 12 k-points) to 46 s (70 atoms, 12 k-points) on 16 vCPUs (AMD EPYC), summing to 38 min.", "PBEsol+U single point (14 atoms, 4×4×4 k-mesh, spin-polarised): 17 s on 4 vCPUs (Intel Xeon Platinum 8124M).", "PBEsol+U single point (14 atoms, 7×7×7 k-mesh, spin-polarised): 7 s on 16 vCPUs (AMD EPYC).", "PBEsol+U relaxation (14 atoms, 4×4×4 k-mesh, spin-polarised, 5 steps): 14 s on 4 vCPUs (Intel Xeon 6975P-C).", "PBEsol+U single point with band energies, 2 runs (14 atoms, 7×7×7 k-mesh, spin-polarised): 29 s (bands at 31 k-points) and 43 s (bands at 62 k-points) on 4 vCPUs (Intel Xeon).", "PBEsol+U DFPT permittivity and Born charges with their ground state (14 atoms, 5×5×5 k-mesh, further k-points of its own for the field's response, spin-polarised): 21 s on 16 vCPUs (AMD EPYC).", "phono3py and FourPhonon, phonon Boltzmann transport with three-phonon scattering and randomly sampled four-phonon processes, after a fit of force constants to given forces (14 atoms, 729 three-phonon q-points): 6.5 min on 16 vCPUs (AMD EPYC).", "Together these used 12 vCPU-hours."]}}